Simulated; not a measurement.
{"formula": "CaHCl", "space_group": "P4/nmm", "property": "electric field gradients and quadrupole couplings", "method": {"name": "r²SCAN", "program": "dft", "known_error": "In our tests on 74 crystals, 83 quadrupole couplings of various elements lay typically 10% from the measured ones, and within 25% four times in five, though small ones can be far off."}, "notes": ["The gradients are for atoms at rest. Vzz is the tensor's principal value of largest size. A coupling is the size of eQVzz/h, for the isotope's tabulated quadrupole moment Q (Stone, IAEA, INDC(NDS)-0833, 2021).", "Our tests had no ²H.", "The remaining notes are on the crystal's structure and ground state.", "The gap in r²SCAN is typically 20 to 30% too narrow, by our tests."], "structure": {"origin_choice": 2, "cell": {"a": 3.806, "c": 6.914}, "sites": [["Ca", "2c", 0.25, 0.25, 0.1914], ["H", "2a", 0.75, 0.25, 0], ["Cl", "2c", 0.25, 0.25, 0.6532]], "relaxed_in": "r²SCAN", "starting_structure": "a calculated one from the Materials Project"}, "values": {"sites": {"Ca": {"Vzz_1e21_V_per_m2": 0.98, "asymmetry": 0.0, "isotope": "43Ca", "quadrupole_coupling_size_MHz": 0.963, "highest_NQR_line_MHz": 0.206}, "H": {"Vzz_1e21_V_per_m2": 0.02, "asymmetry": 0.0, "isotope": "2H", "quadrupole_coupling_size_MHz": 0.0014, "highest_NQR_line_MHz": 0.001}, "Cl": {"Vzz_1e21_V_per_m2": -1.82, "asymmetry": 0.0, "Vzz_axis": "along c (towards a neighbouring Ca)", "isotope": "35Cl", "quadrupole_coupling_size_MHz": 3.6, "highest_NQR_line_MHz": 1.8}}}, "ground_state": {"method": "r²SCAN", "program": "dft", "energy_above_hull_meV_per_atom": 0, "magnetic_order": "none"}, "notes_on_the_results": {"notes": ["By Löwdin's projections, Cl's p orbital along the axis of Vzz holds 1.85 electrons, and the two across it 1.83 each on average. These counts move charge from anions to cations, so they compare only between sites with like neighbours, and to about 0.03 electron. In our tests an imbalance of under 0.2 electron followed the gradient poorly."]}, "run_times": {"this_property": ["r²SCAN single point with electric field gradients (6 atoms, 384 k-points): 3 s on 4 vCPUs (AMD EPYC).", "r²SCAN single point (6 atoms, 384 k-points): 4 s on 4 vCPUs (AMD EPYC).", "Together these used 28 vCPU-seconds."]}}